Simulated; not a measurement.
{"formula": "MgGeP2", "space_group": "I-42d", "property": "Seebeck coefficient against doping and temperature", "of": {"carriers": "electrons"}, "method": {"name": "Boltzmann equation at a constant relaxation time, on HSE06's bands with spin–orbit coupling, as our own script fitted them to its levels and r²SCAN's", "program": "The DFT code and BoltzTraP2 26.3.1", "known_error": "In our only tests with gaps over 1 eV in r²SCAN, on three oxides and TiCoSb, whose gaps reach 2.2 eV, it fell short of all 14 measured coefficients, typically by a third."}, "notes": ["BoltzTraP2 interpolated the bands from 222 k-points that symmetry leaves distinct, and misses further points near the edges by about 2 meV.", "Each mass is that of one parabolic band with as many electrons and the same conductivity or Seebeck coefficient.", "The values without an axis are for grains of all orientations side by side.", "While one sign of carrier conducts, the coefficient depends on how the relaxation time changes with energy, and not on its length. The second set of values has scattering in proportion to the density of states, which in doped crystals missed measurements by more, nearly always falling short, and sometimes had the wrong sign.", "Doping only moves the Fermi level in the static crystal's bands, which is crude at 10²¹ per cm³. Phonon drag and polarons are left out, and whether the crystal can be so doped or so heated isn't calculated.", "The remaining notes are on the crystal's structure and ground state.", "The gap in r²SCAN is typically 20 to 30% too narrow, by our tests."], "caution": "Some of these results are doubtful; see the notes after them.", "structure": {"cell": {"a": 5.766, "c": 10.611}, "sites": [["Mg", "4a", 0, 0, 0], ["Ge", "4b", 0, 0, 0.5], ["P", "8d", 0.2805, 0.25, 0.125]], "relaxed_in": "r²SCAN", "starting_structure": "a calculated one from the Materials Project"}, "values": {"net_doping_per_cm3": [1e+18, 1e+19, 1e+20, 1e+21], "seebeck_coefficient_microvolt_per_K": {"300 K": [-406, -232, -120, -41], "600 K": [-564, -371, -200, -86], "900 K": [-648, -451, -265, -125]}, "seebeck_coefficient_with_scattering_by_density_of_states_microvolt_per_K": {"300 K": [-307, -124, -36, -3], "600 K": [-429, -238, -91, -16], "900 K": [-515, -320, -147, -34]}, "seebeck_coefficient_by_axis_microvolt_per_K": {"a": {"300 K": [-399, -224, -113, -42], "600 K": [-554, -362, -194, -89], "900 K": [-643, -446, -262, -131]}, "c": {"300 K": [-424, -251, -133, -39], "600 K": [-584, -389, -212, -80], "900 K": [-657, -459, -270, -116]}}, "conductivity_over_relaxation_time_1e18_per_ohm_m_s": {"300 K": [0.077, 0.76, 7.0, 50], "600 K": [0.067, 0.67, 6.3, 49], "900 K": [0.059, 0.58, 5.6, 45]}, "conductivity_over_relaxation_time_by_axis_1e18_per_ohm_m_s": {"a": {"300 K": [0.082, 0.8, 6.8, 45], "600 K": [0.067, 0.66, 6.0, 44], "900 K": [0.056, 0.56, 5.3, 42]}, "c": {"300 K": [0.066, 0.67, 7.3, 59], "600 K": [0.069, 0.69, 6.9, 57], "900 K": [0.064, 0.64, 6.3, 52]}}, "fermi_level_above_the_conduction_band_bottom_eV": {"300 K": [-0.04, 0.02, 0.13, 0.35], "600 K": [-0.17, -0.05, 0.09, 0.33], "900 K": [-0.34, -0.16, 0.03, 0.3]}, "conductivity_mass_in_electron_masses": {"300 K": [0.37, 0.37, 0.4, 0.57], "600 K": [0.42, 0.42, 0.45, 0.58], "900 K": [0.48, 0.48, 0.5, 0.62]}, "seebeck_mass_in_electron_masses": {"300 K": [0.51, 0.58, 0.97, 1.4], "600 K": [0.87, 0.89, 1.0, 1.5], "900 K": [1.1, 1.1, 1.2, 1.6]}, "highest_power_factor_over_relaxation_time_1e10_W_per_m_K2_s": {"300 K": 10, "600 K": 36, "900 K": 71}, "doping_at_that_power_factor_per_cm3": {"300 K": 1e+20, "600 K": 1e+21, "900 K": 1e+21}, "seebeck_coefficient_at_that_power_factor_microvolt_per_K": {"300 K": -109, "600 K": -86, "900 K": -125}, "with_a_coefficient_of_at_least_100_microvolt_per_K": {"highest_power_factor_over_relaxation_time_1e10_W_per_m_K2_s": {"600 K": 32}, "doping_at_that_power_factor_per_cm3": {"600 K": 6e+20}, "seebeck_coefficient_at_that_power_factor_microvolt_per_K": {"600 K": -101}}, "gap_of_these_bands_eV": 2.1}, "ground_state": {"method": "r²SCAN", "program": "dft", "energy_above_hull_meV_per_atom": 4, "magnetic_order": "none"}, "notes_on_the_results": {"notes": ["The bands are r²SCAN's, corrected by a fit to HSE06's own levels at 53 k-points. Near the edges the fit misses a point that is left out of it by about 1 meV, on average.", "The bands have a gap of 2.10 eV, against a gap of 1.73 eV in r²SCAN with spin–orbit coupling.", "Within 0.3 eV of their bottom, the conduction bands have minima at Γ (one valley) and at a point near k = (0.15, 0, 0.99) (4 valleys, 0.09 eV higher). Here k is in the reciprocal axes of the conventional cell. Valleys with a barrier of under 15 meV between them count as one.", "The highest power factor is sought among the dopings of 10¹⁷ to 10²¹ per cm³ that give the coefficient the carriers' own sign, and leave the Fermi level within 0.5 eV of the gap. At 600 and 900 K it is still rising at one of those limits. At 600 K its coefficient is under 100 μV/K in size, so the carriers' own conduction of heat would leave a poor thermoelectric."]}, "run_times": {"this_property": ["r²SCAN+SOC single point with band energies, 3 runs (8 atoms, 75 k-points): from 13 s (bands at 30 k-points) to 29 s (bands at 115 k-points) on 16 vCPUs (AMD EPYC), summing to 67 s.", "r²SCAN+SOC single point with band energies, 2 runs (8 atoms, 75 k-points): 17 s (bands at 8 k-points) and 21 s (bands at 14 k-points) on 4 vCPUs (AMD EPYC).", "Gaussian-process model of a hybrid's correction to the bands, 3 runs: 2 to 3 s each on 4 vCPUs (AMD EPYC), summing to 7 s.", "HSE06+SOC single point with band energies, 2 runs (8 atoms, 32 k-points, light settings): 3.2 min (bands at 20 k-points) and 4.0 min (bands at 25 k-points) on 16 vCPUs (AMD EPYC).", "BoltzTraP2, band interpolation and Boltzmann transport (8 atoms, 16 bands, 222 irreducible k-points): 12 s on 4 vCPUs (AMD EPYC).", "BoltzTraP2, band interpolation and search for valleys (8 atoms, 16 bands, 222 irreducible k-points): 11 s on 4 vCPUs (AMD EPYC).", "Together these used 2.3 vCPU-hours."]}}